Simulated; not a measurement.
{"formula": "Cu2TiS4", "space_group": "Imma", "property": "orbital make-up of the electronic states", "method": {"name": "r²SCAN, with Löwdin's projections of the states", "program": "our DFT code", "known_error": "In our tests on 61 crystals, our DFT code and VASP agreed within 0.05 eV on a centre and 1 point on a share nine times in ten, but another choice of orbitals often changes a share by 10 to 60% of itself, and typically moves a centre by 0.1 eV, or by 0.3 for an early metal's d and 0.7 for a metal's p."}, "notes": ["Our DFT code projects the states on free atoms' orbitals, made orthogonal by Löwdin's method, and our own script averages over energy, so counts and shares are approximate.", "A shell's centre is the mean energy of the middle 80% of its filled states, over all its element's atoms, and its marks are the means around their 10% and 90% points. Its count includes its share of the bonds, so a formally empty shell has one too.", "Energies are from the Fermi level, and states are counted down to −12 eV, or −17 for Ti 3d and S 3p. A shell may have gaps between its marks, so its centre is a mean and needn't be a level. Weight in a distant band can pull a mark far out, and the centre too.", "Densities of states are of both spins, and are converged to about 5%, except beside narrow peaks and in dips. Those at the Fermi level are averaged over about 0.1 eV, so beside a steep edge they take in its tail.", "The rest of the states lies in shells that aren't named, such as most elements' outer s, or in no orbital, as between the atoms. Most metals' empty p shells aren't projected on, so their neighbours' counts and shares take in part of that weight.", "The remaining notes are on the crystal's structure and ground state.", "r²SCAN puts Cu's and Ag's filled d levels too high, so such a compound's gap is typically 0.6 to 1.1 eV too narrow, and can close."], "values": {"filled_shells": {"Cu 3d": {"electrons_per_atom": 9.5, "centre_eV": -2.75, "lower_mark_eV": -4.5, "upper_mark_eV": -1.2}, "Ti 3d": {"electrons_per_atom": 2.6, "centre_eV": -3.01, "lower_mark_eV": null, "upper_mark_eV": -0.8}, "S 3p": {"electrons_per_atom": 4.7, "centre_eV": -3.34, "lower_mark_eV": -5.5, "upper_mark_eV": -0.9}}, "states_at_the_fermi_level_per_eV_per_atom": 0.18, "mean_states_per_eV_per_atom_in_ranges_from_the_fermi_level": {"−1.5 to 0 eV": 0.73, "−0.3 to 0 eV": 0.22, "0 to 0.3 eV": 0.37, "0 to 1.5 eV": 0.38}, "shares_at_the_fermi_level_percent": {"S 3p": 55, "Cu 3d": 27, "Ti 3d": 12, "the rest": 6}, "states_at_the_fermi_level_per_eV_per_atom_of_its_element": {"Cu 3d": 0.17, "Ti 3d": 0.15, "S 3p": 0.17}}, "structure": {"cell": {"a": 6.658, "b": 6.868, "c": 10.884}, "sites": [["Cu", "4a", 0, 0, 0], ["Cu", "4e", 0, 0.25, 0.6007], ["Ti", "4c", 0.25, 0.25, 0.25], ["S", "8h", 0, 0.0055, 0.2667], ["S", "8i", 0.2227, 0.25, 0.0186]], "relaxed_in": "r²SCAN", "starting_structure": "a calculated one from the Alexandria database"}, "ground_state": {"method": "r²SCAN", "program": "our DFT code", "energy_above_hull_meV_per_atom": 46, "magnetic_order": "none"}, "notes_on_the_results": {"notes": ["Part of Ti 3d lies far down, among the s bands, which pull its lower mark down to −8.0 eV, so that isn't given as a value.", "Within 1.5 eV of the Fermi level the density of states, per eV and atom and averaged over about 0.1 eV, is highest (1.17) at −1.40 eV. Within 1.5 eV of the Fermi level it is lowest (0.16) at −0.05 eV."]}, "run_times": {"this_property": ["Our DFT code, r²SCAN single point with density of states (14 atoms, 7×7×7 k-mesh, 12×12×12 k-mesh for the density of states): 40 s on 16 vCPUs (AMD EPYC)."]}}